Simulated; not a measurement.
{"formula": "AgTa2Te4", "space_group": "Pm", "property": "plasma frequency and Fermi velocity", "method": {"name": "r²SCAN+rVV10", "program": "The DFT code and BoltzTraP2 26.3.1", "known_error": "In our tests on 28 metals, its plasma frequencies missed the measured ones by 13% in the median and were mostly too high, most of all in the magnets Fe and FeSn, at 1.7 and 2.6 times the measured."}, "notes": ["BoltzTraP2 interpolated the bands from 834 irreducible k-points. The sums over the Fermi surface are at 300 K, without spin–orbit coupling. The plasma frequency is Drude's, unscreened. All electrons are taken to have one mean free path λ, which isn't calculated. Correlations that make electrons heavier are left out."], "values": {"plasma_frequency_eV": 1.96, "rms_fermi_velocity_1e5_m_per_s": 3.13, "resistivity_times_mean_free_path_1e-16_ohm_m2": 41.7, "lowest_plasma_frequency_eV": 1.46, "highest_plasma_frequency_eV": 2.62, "resistivity_times_mean_free_path_along_best_axis_1e-16_ohm_m2": 25.4, "resistivity_times_mean_free_path_along_worst_axis_1e-16_ohm_m2": 69.6}, "structure": {"cell": {"a": 6.666, "b": 3.585, "c": 7.857, "beta": 106.95}, "sites": [["Ag", "1a", 0, 0, 0], ["Ta", "1a", 0.2698, 0, 0.4636], ["Ta", "1b", 0.6233, 0.5, 0.4456], ["Te", "1a", 0.4418, 0, 0.1758], ["Te", "1a", 0.9407, 0, 0.6458], ["Te", "1b", 0.4638, 0.5, 0.7323], ["Te", "1b", 0.948, 0.5, 0.2656]], "relaxed_in": "r²SCAN+rVV10", "starting_structure": "a calculated one, made by putting other elements into a structure from the Materials Project or the Crystallography Open Database and relaxing it with the learned potential PET-OMat"}, "ground_state": {"method": "r²SCAN+rVV10", "program": "dft", "energy_above_hull_meV_per_atom": 24, "magnetic_order": "none"}, "notes_on_the_results": {"notes": ["The plasma frequency is 2.62 eV along b, 1.60 normal to the bc plane and 1.46 along c, with a root mean square of 1.96. On their own k-mesh, these sums have 0.39 states per eV and atom at the Fermi level.", "The resistivity times λ is 25.4 × 10⁻¹⁶ Ω m² along b, 54.8 at 5° from the normal to the bc plane and 69.6 at 5° from c, with a harmonic mean of 41.7."]}, "run_times": {"this_property": ["r²SCAN+rVV10 single point with band energies, 5 runs (7 atoms, 240 k-points): from 8 s (bands at 113 k-points) to 31 s (bands at 834 k-points) on 16 vCPUs (AMD EPYC), summing to 99 s.", "BoltzTraP2, band interpolation and Boltzmann transport, 3 runs (7 atoms, 5 bands): from 4 s (113 irreducible k-points) to 6 s (834 irreducible k-points) on 4 vCPUs (AMD EPYC), summing to 14 s.", "Together these used 27 vCPU-minutes."]}}